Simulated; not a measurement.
{"formula": "Mg5PdAu2", "space_group": "Pbam", "property": "plasma frequency and Fermi velocity", "method": {"name": "r²SCAN", "program": "The DFT code and BoltzTraP2 26.3.1", "known_error": "In our tests on 28 metals, its plasma frequencies missed the measured ones by 13% in the median and were mostly too high, most of all in the magnets Fe and FeSn, at 1.7 and 2.6 times the measured."}, "notes": ["BoltzTraP2 interpolated the bands from 2232 irreducible k-points. The sums over the Fermi surface are at 300 K, without spin–orbit coupling. The plasma frequency is Drude's, unscreened. All electrons are taken to have one mean free path λ, which isn't calculated. Correlations that make electrons heavier are left out."], "values": {"plasma_frequency_eV": 6.41, "rms_fermi_velocity_1e5_m_per_s": 9.28, "resistivity_times_mean_free_path_1e-16_ohm_m2": 11.7, "lowest_plasma_frequency_eV": 6.2, "highest_plasma_frequency_eV": 6.62, "resistivity_times_mean_free_path_along_best_axis_1e-16_ohm_m2": 11.4, "resistivity_times_mean_free_path_along_worst_axis_1e-16_ohm_m2": 12.2}, "structure": {"cell": {"a": 5.74, "b": 11.196, "c": 4.445}, "sites": [["Mg", "2a", 0, 0, 0], ["Mg", "4g", 0.1076, 0.2669, 0], ["Mg", "4h", 0.1719, 0.6073, 0.5], ["Pd", "2c", 0, 0.5, 0], ["Au", "4h", 0.1583, 0.8634, 0.5]], "relaxed_in": "r²SCAN", "starting_structure": "a calculated one from the Alexandria database"}, "ground_state": {"method": "r²SCAN", "program": "dft", "energy_above_hull_meV_per_atom": 33, "magnetic_order": "none"}, "notes_on_the_results": {"notes": ["The plasma frequency is 6.62 eV along c, 6.41 along b and 6.20 along a, with a root mean square of 6.41. On their own k-mesh, these sums have 0.33 states per eV and atom at the Fermi level.", "The resistivity times λ is 11.4 × 10⁻¹⁶ Ω m² along c, 11.6 along b and 12.2 along a, with a harmonic mean of 11.7."]}, "run_times": {"this_property": ["r²SCAN single point with band energies, 11 runs (16 atoms, 168 k-points): from 14 s (bands at 56 k-points) to 45 s (bands at 320 k-points) on 16 vCPUs (AMD EPYC), summing to 6.1 min.", "BoltzTraP2, band interpolation and Boltzmann transport, 5 runs (16 atoms, 8 bands): from 9 s (56 irreducible k-points) to 37 s (2,232 irreducible k-points) on 4 vCPUs (AMD EPYC), summing to 83 s.", "Together these used 1.7 vCPU-hours."]}}